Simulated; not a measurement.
{"formula": "Sr2Rh3Sb4", "space_group": "Fmmm", "property": "Mössbauer parameters", "of": {"nucleus": "121Sb"}, "method": {"name": "r²SCAN", "program": "dft", "known_error": "In our tests its isomer shifts missed 16 measured ones by 0.5 mm/s on average, and its quadrupole couplings missed 83 measured ones of various elements, three of them Sb's, by 10% in the median."}, "notes": ["The parameters are for atoms at rest. Velocities are for the γ ray of 37.13 keV. The coupling is eQVzz, for the ground level's tabulated quadrupole moment Q of −543 mb (Stone, IAEA, INDC(NDS)-0833, 2021).", "The hyperfine field rests on the calculated magnetic order, leaves out its orbital and dipolar parts, and isn't given as a value. At Sb in Pd₂MnSb it was 15% too large (Phys. Rev. C 13, OSTI 7362589).", "The isomer shift is against InSb, from the density at the nucleus by a straight line that is fitted to the measured shifts of 16 sites. In our tests that line put InSb itself at +0.47 mm/s, and not at zero. How well it ranks similar crystals hasn't been tested.", "Spin–orbit coupling is left out, which can move the gradients at and beside Sb. In our tests it moved some heavy elements' by next to nothing, and Bi's in Bi₂Se₃ by over half.", "The gradients are those of the magnetic state, whose order, uneven filling of the orbitals or slight distortion can give a site a gradient or an asymmetry that the structure's symmetry forbids.", "The remaining notes are on the crystal's structure and ground state.", "The magnetic orders were compared without spin–orbit coupling, which is strong on Rh, and can change which is lowest."], "caution": "The crystal's structure or ground state is in some doubt; see the notes after the results.", "structure": {"cell": {"a": 6, "b": 10.667, "c": 13.556}, "sites": [["Sr", "8i", 0, 0, 0.3681], ["Rh", "4a", 0, 0, 0], ["Rh", "8e", 0.25, 0.25, 0], ["Sb", "16m", 0, 0.1625, 0.1451]], "relaxed_in": "r²SCAN", "starting_structure": "a calculated one from the Alexandria database"}, "values": {"sites": {"Sb": {"isomer_shift_mm_per_s": -0.38, "quadrupole_coupling_mm_per_s": 9.83, "Vzz_1e21_V_per_m2": -22.4, "asymmetry": 0.2, "Vzz_axis": "at 54° to its shortest bond (to Rh)", "contact_hyperfine_field_T": null}}}, "ground_state": {"method": "r²SCAN", "program": "dft", "energy_above_hull_meV_per_atom": 122, "magnetic_order": "ferromagnetic", "kind_of_order_is_decided_in_this_method": false}, "notes_on_the_results": {"notes": ["At Sb the calculation gives a contact hyperfine field of +4.0 T, counted as positive along the crystal's net spin moment.", "By Löwdin's projections, Sb's valence shell holds 1.60 s and 3.38 p electrons, of which the p orbital along the axis of Vzz holds 1.25 electrons, and the two across it 1.07 each on average. These counts move charge from anions to cations, so they compare only between sites with like neighbours, and to about 0.03 electron. In our tests an imbalance of under 0.2 electron followed the gradient poorly. In a few test crystals an s electron was worth about −19 mm/s of shift, and a p electron +1.", "The remaining notes are on the crystal's structure and ground state.", "The magnetic order is undecided, since the lowest states are too close to rank with confidence. DFT often gives a metal weak moments that the real one lacks, so this one's may not be real."]}, "run_times": {"this_property": ["r²SCAN single point with electric field gradients, 2 runs (9 atoms, spin-polarised): 68 s (864 k-points) and 96 s (1,920 k-points) on 16 vCPUs (Intel Xeon).", "r²SCAN single point (9 atoms, 480 k-points, spin-polarised): 35 s on 16 vCPUs (AMD EPYC).", "Together these used 53 vCPU-minutes."]}}